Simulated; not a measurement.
{"material": "amorphous SiO₂/largely crystalline HfO₂ with an oxide layer of 50% Ba and 50% Y", "family": "dipole layers between amorphous silica and largely crystalline hafnia", "design": {"dopant": "Y", "codopant": "Ba", "share": 50}, "added_cations_1e14_per_cm2": {"Ba": 3.63, "Y": 3.63}, "method": "Learned potentials made this structure. NEP89 quenched the two films, and PET-MAD relaxed them, and then, with every mass set to 25 u, melted the middle of the stack at 5000 K, held it at 3200 K for 4.5 ps, cooled it to 1400 K in 9 ps and then to 100 K, and relaxed it. r²SCAN at 500 eV (PAW, Γ point, dipole correction) then relaxed it for up to 12 steps, towards 0.12 eV/Å. Atoms tagged 0 stayed where the potentials put them, and those tagged 2 moved as one body. The undoped stacks' and crystalline oxides' values were calculated beforehand in the DFT code, with the same PAW files. A threshold shift is the vacuum step of a blank, which is the same stack with a layer of HfO₂, less this stack's.", "check_against_measurements": "This method missed its check: for six elements, differences between mean shifts were 0.32 V off, where 0.25 was allowed and predicting no change gives 0.44. That supports a large change's direction, and not its size. The other quantities are unchecked. No measured shift was compared for Ba. Measured with Y alone, in other stacks: −0.14 V for 0.1 nm of its oxide, and −0.22 V for 0.7 nm (Zheng et al., IEEE Transactions on Electron Devices, 2022).", "limits": "There is no silicon channel, gate metal or fixed charge, and the layer was put at the interface by hand. The potentials have no explicit long-range electrostatics. PET-MAD's energies favour large dipoles more than r²SCAN's do, so it probably exaggerates differences between layers. The slab's free faces can set its gap. The melt's height is fixed by an assumed volume for each oxide, which the added thickness mostly repeats.", "note": "This is one small glass. Its step scatters from glass to glass by 0.6 to 1.2 V, depending on the layer, so only the mean of many is a prediction. A state's shares are as the DFT code divides it among the atoms, and another division would give other shares.", "zero_of_the_shifts": "The blank only adds HfO₂ to HfO₂, which should shift nothing, yet its vacuum step lies 0.26 ± 0.05 V from that of the stack with no layer, for an unknown cause. So the zero of these shifts is unsure by about that much, and those from the blank were mostly more negative than the measured ones.", "threshold_shift_of_all_cells_V": {"mean": -1.091, "standard_error": 0.063, "cells": 128, "mean_from_the_stack_with_no_layer": -0.827}, "r2SCAN": {"vacuum_step_hafnia_less_silica_eV": -0.308, "slab_gap_eV": 3.578, "highest_filled_state_shares": {"Si": 0.0, "O": 0.95, "Hf": 0.05, "Y": 0.0, "Ba": 0.0}, "lowest_empty_state_shares": {"Si": 0.01, "O": 0.51, "Hf": 0.3, "Y": 0.08, "Ba": 0.1}, "threshold_shift_V": -1.471, "largest_force_left_eV_per_angstrom": 0.524, "dopants": {"Ba": {"effective_coordination_number": 6.61, "oxygen_bond_angstrom": 2.74, "share_of_its_oxygens_on_Si": 0.73, "share_of_its_oxygens_on_Hf": 0.43}, "Y": {"effective_coordination_number": 5.31, "oxygen_bond_angstrom": 2.274, "share_of_its_oxygens_on_Si": 0.42, "share_of_its_oxygens_on_Hf": 0.58}}, "Si_O_Si_bridges": 41, "oxygens_on_one_Si": 15, "O_O_bonds": 0}, "structure_from_the_learned_potentials": {"cell_angstrom": [10.5, 10.5, 29.0], "elements": "Si O O Si O O O O O O O O O O Si O O O O Si O Si O Si O O O Si O O Si O Si Si O O O O O Si O O Si Si Si Si Si O O O O O O Si Si O O O Si Si Si Si O O O O O O Si Si O O O O O Hf O O Hf Hf O O O Hf Hf O Hf O Hf O O Hf O O O O O O O O O O Hf Hf O Hf O Hf Hf Hf O O Hf O O O O O O O O Hf O O O O O O Hf O O Hf O Hf Hf O Hf O Hf Hf Hf O O O Y Y O O Y O O O Ba Ba Ba Ba O O Y O O O", "tags": "011000001100101101111111010100100110011011101011111001101100001100000110122221121212221222111222221221211121111121112211121121211222111122212122111111111111111111", "positions_angstrom": [[5.218, 5.362, 7.79], [1.034, 6.391, 11.066], [8.014, 3.908, 8.998], [4.324, 3.213, 5.902], [1.137, 1.319, 5.717], [6.629, 0.207, 5.92], [0.399, 10.289, 7.872], [4.559, 6.758, 7.231], [2.488, 4.74, 9.431], [1.717, 2.918, 13.998], [2.836, 3.386, 5.26], [2.194, 7.564, 6.447], [0.922, 8.416, 9.848], [7.838, 1.337, 8.037], [1.58, 3.424, 9.091], [9.322, 6.137, 9.877], [4.456, 1.588, 6.03], [9.155, 8.703, 9.739], [4.669, 8.916, 13.062], [6.647, 4.093, 16.975], [5.478, 5.577, 9.369], [4.367, 9.874, 9.231], [3.414, 0.322, 10.105], [5.82, 2.867, 11.611], [0.028, 6.51, 5.299], [8.07, 3.737, 17.699], [10.154, 7.907, 7.452], [10.155, 7.365, 10.602], [5.563, 3.87, 5.025], [4.366, 4.037, 7.324], [1.282, 4.36, 13.372], [4.326, 9.26, 6.079], [7.028, 4.199, 5.727], [9.334, 4.828, 8.899], [6.073, 7.119, 11.621], [3.38, 8.829, 8.443], [7.637, 2.713, 5.936], [5.234, 9.127, 10.366], [4.296, 2.23, 11.816], [1.472, 2.885, 5.996], [2.306, 4.379, 12.069], [9.85, 7.895, 12.184], [5.845, 8.747, 11.846], [0.607, 7.782, 6.129], [2.311, 5.447, 10.875], [0.201, 0.11, 6.25], [9.229, 7.607, 13.759], [3.677, 6.333, 11.119], [10.272, 4.528, 12.912], [6.788, 2.55, 12.889], [7.069, 9.664, 12.255], [1.792, 2.91, 7.588], [9.182, 0.542, 5.939], [5.264, 5.9, 10.935], [7.722, 2.337, 9.377], [9.522, 5.233, 7.349], [6.222, 2.411, 10.102], [1.949, 2.319, 10.223], [10.381, 8.952, 8.685], [7.81, 1.194, 6.435], [5.103, 0.162, 6.472], [3.623, 8.076, 7.018], [0.063, 3.86, 9.331], [8.697, 1.889, 10.516], [5.194, 0.178, 8.079], [0.514, 9.245, 5.415], [6.644, 5.122, 7.022], [0.252, 3.848, 5.523], [9.777, 5.136, 5.761], [3.004, 1.485, 11.147], [1.971, 5.36, 14.468], [8.309, 4.967, 5.04], [0.355, 4.262, 20.334], [5.502, 8.419, 22.15], [5.503, 5.7, 21.965], [2.005, 6.954, 23.547], [2.004, 5.701, 21.965], [6.809, 4.729, 15.485], [8.821, 10.486, 19.538], [5.5, 1.699, 23.539], [9.964, 0.841, 13.682], [3.75, 0.406, 23.903], [5.92, 5.248, 17.866], [7.251, 9.537, 22.436], [0.252, 4.292, 22.453], [1.999, 3.174, 22.157], [4.051, 9.661, 14.893], [7.249, 2.846, 23.973], [8.999, 1.699, 23.541], [9.002, 3.177, 22.16], [9.732, 3.91, 15.455], [2.783, 1.392, 17.273], [4.501, 0.725, 18.017], [7.251, 8.101, 23.969], [1.995, 0.451, 21.952], [9.006, 5.705, 21.972], [8.999, 0.452, 21.952], [2.004, 8.421, 22.149], [5.921, 10.395, 15.199], [0.25, 2.846, 23.975], [5.5, 0.448, 21.951], [5.732, 2.769, 16.778], [3.752, 4.289, 22.446], [2.02, 4.1, 19.028], [1.128, 7.622, 17.121], [5.607, 9.819, 19.477], [3.754, 8.103, 23.968], [1.953, 0.092, 19.908], [9.067, 3.79, 19.574], [2.994, 7.802, 17.898], [6.178, 9.31, 17.685], [2.475, 5.836, 18.109], [5.503, 6.953, 23.548], [4.654, 7.376, 19.187], [3.694, 9.679, 20.285], [2.021, 1.922, 19.183], [7.249, 0.404, 23.908], [3.755, 5.658, 23.92], [9.207, 9.698, 17.815], [0.74, 1.162, 16.3], [9.44, 1.916, 19.033], [3.753, 9.537, 22.432], [2.179, 9.829, 18.004], [8.69, 8.976, 14.523], [7.253, 5.658, 23.926], [6.953, 0.896, 19.005], [9.003, 8.424, 22.158], [0.187, 9.814, 20.266], [5.377, 5.582, 19.797], [5.502, 3.173, 22.154], [0.26, 5.658, 23.929], [1.999, 1.699, 23.54], [2.691, 3.357, 17.161], [9.666, 2.506, 16.799], [6.387, 0.831, 17.058], [7.332, 9.286, 20.331], [0.254, 9.539, 22.434], [0.247, 0.404, 23.909], [9.005, 6.956, 23.554], [1.331, 1.028, 14.242], [7.252, 4.291, 22.451], [3.992, 8.15, 16.191], [3.75, 2.847, 23.969], [0.257, 8.102, 23.968], [7.742, 0.425, 13.914], [8.333, 4.356, 13.809], [2.157, 0.73, 12.305], [3.815, 4.422, 20.137], [0.78, 5.621, 16.259], [5.603, 4.52, 11.749], [7.245, 4.523, 20.247], [1.954, 9.551, 14.547], [4.171, 3.686, 14.769], [10.135, 0.305, 11.169], [6.718, 7.43, 16.08], [2.275, 8.434, 12.175], [3.375, 1.062, 15.318], [0.106, 4.095, 17.928], [0.069, 9.2, 16.221], [8.067, 6.501, 13.715], [8.123, 1.407, 16.03], [10.349, 7.197, 14.871]]}, "structure_after_r2SCAN": {"cell_angstrom": [10.5, 10.5, 29.0], "elements": "Si O O Si O O O O O O O O O O Si O O O O Si O Si O Si O O O Si O O Si O Si Si O O O O O Si O O Si Si Si Si Si O O O O O O Si Si O O O Si Si Si Si O O O O O O Si Si O O O O O Hf O O Hf Hf O O O Hf Hf O Hf O Hf O O Hf O O O O O O O O O O Hf Hf O Hf O Hf Hf Hf O O Hf O O O O O O O O Hf O O O O O O Hf O O Hf O Hf Hf O Hf O Hf Hf Hf O O O Y Y O O Y O O O Ba Ba Ba Ba O O Y O O O", "tags": "011000001100101101111111010100100110011011101011111001101100001100000110122221121212221222111222221221211121111121112211121121211222111122212122111111111111111111", "positions_angstrom": [[5.218, 5.362, 7.79], [0.978, 6.391, 10.94], [8.05, 3.866, 9.038], [4.324, 3.213, 5.902], [1.137, 1.319, 5.717], [6.629, 0.207, 5.92], [0.399, 10.289, 7.872], [4.559, 6.758, 7.231], [2.487, 4.802, 9.301], [1.652, 2.942, 13.822], [2.836, 3.386, 5.26], [2.194, 7.564, 6.447], [0.918, 8.436, 9.826], [7.838, 1.337, 8.037], [1.588, 3.468, 9.068], [9.27, 6.175, 9.842], [4.456, 1.588, 6.03], [9.139, 8.746, 9.71], [4.485, 8.888, 12.956], [6.578, 4.128, 16.666], [5.513, 5.582, 9.35], [4.346, 9.888, 9.212], [3.445, 0.465, 9.959], [5.785, 2.923, 11.525], [0.028, 6.51, 5.299], [7.986, 3.754, 17.398], [10.154, 7.907, 7.452], [10.143, 7.422, 10.541], [5.563, 3.87, 5.025], [4.366, 4.037, 7.324], [1.212, 4.347, 13.182], [4.326, 9.26, 6.079], [7.028, 4.199, 5.727], [9.326, 4.843, 8.908], [6.025, 7.129, 11.61], [3.38, 8.829, 8.443], [7.637, 2.713, 5.936], [5.221, 9.152, 10.321], [4.28, 2.295, 11.788], [1.472, 2.885, 5.996], [2.313, 4.492, 11.947], [9.834, 7.931, 12.12], [5.71, 8.744, 11.817], [0.607, 7.782, 6.129], [2.301, 5.54, 10.721], [0.201, 0.11, 6.25], [9.176, 7.709, 13.667], [3.652, 6.418, 10.989], [10.232, 4.555, 12.658], [6.753, 2.598, 12.787], [6.946, 9.615, 12.264], [1.792, 2.91, 7.588], [9.182, 0.542, 5.939], [5.219, 5.944, 10.887], [7.673, 2.304, 9.394], [9.522, 5.233, 7.349], [6.133, 2.493, 10.0], [1.961, 2.396, 10.228], [10.381, 8.952, 8.685], [7.81, 1.194, 6.435], [5.103, 0.162, 6.472], [3.623, 8.076, 7.018], [0.066, 3.872, 9.339], [8.498, 1.757, 10.613], [5.194, 0.178, 8.079], [0.514, 9.245, 5.415], [6.644, 5.122, 7.022], [0.252, 3.848, 5.523], [9.777, 5.136, 5.761], [3.037, 1.505, 11.093], [1.873, 5.394, 14.282], [8.309, 4.967, 5.04], [0.25, 4.17, 20.052], [5.395, 8.27, 21.814], [5.396, 5.551, 21.63], [1.898, 6.806, 23.212], [1.897, 5.552, 21.63], [6.738, 4.778, 15.199], [8.719, 10.482, 19.258], [5.393, 1.55, 23.203], [9.98, 0.82, 13.407], [3.643, 0.257, 23.568], [5.846, 5.252, 17.57], [7.144, 9.388, 22.1], [0.145, 4.143, 22.118], [1.892, 3.025, 21.821], [4.033, 9.703, 14.743], [7.142, 2.697, 23.637], [8.892, 1.55, 23.206], [8.895, 3.028, 21.825], [9.694, 3.953, 15.191], [2.722, 1.476, 17.03], [4.434, 1.0, 17.936], [7.144, 7.952, 23.634], [1.888, 0.302, 21.617], [8.899, 5.556, 21.636], [8.892, 0.303, 21.617], [1.897, 8.272, 21.814], [5.894, 10.4, 15.027], [0.142, 2.697, 23.639], [5.393, 0.299, 21.616], [5.665, 2.8, 16.45], [3.645, 4.14, 22.11], [1.913, 4.083, 18.805], [1.03, 7.647, 17.016], [5.456, 10.185, 19.338], [3.646, 7.954, 23.632], [1.82, 0.078, 19.572], [8.96, 3.761, 19.276], [2.962, 7.793, 17.725], [5.88, 9.47, 17.556], [2.352, 5.823, 17.862], [5.396, 6.804, 23.213], [4.48, 7.165, 18.933], [3.548, 9.578, 19.914], [1.889, 1.932, 18.931], [7.142, 0.256, 23.573], [3.648, 5.509, 23.585], [8.954, 9.637, 17.536], [0.663, 1.225, 16.09], [9.395, 1.897, 18.724], [3.646, 9.388, 22.096], [2.127, 9.908, 17.651], [8.697, 9.062, 14.453], [7.146, 5.509, 23.59], [6.934, 1.066, 18.76], [8.896, 8.275, 21.822], [0.087, 9.743, 19.914], [5.259, 5.437, 19.506], [5.395, 3.024, 21.818], [0.153, 5.51, 23.593], [1.892, 1.55, 23.204], [2.529, 3.425, 16.895], [9.608, 2.548, 16.538], [6.337, 0.91, 16.82], [7.184, 9.347, 20.006], [0.147, 9.39, 22.098], [0.14, 0.255, 23.573], [8.898, 6.807, 23.218], [1.295, 1.026, 14.058], [7.144, 4.142, 22.115], [3.912, 8.103, 15.954], [3.643, 2.698, 23.634], [0.15, 7.953, 23.632], [7.756, 0.488, 13.669], [8.273, 4.434, 13.588], [2.225, 0.727, 12.236], [3.71, 4.265, 19.846], [0.728, 5.629, 16.161], [5.548, 4.566, 11.708], [7.12, 4.393, 19.943], [1.887, 9.619, 14.562], [4.16, 3.691, 14.474], [10.41, 0.494, 10.874], [6.739, 7.56, 16.127], [1.988, 7.597, 13.067], [3.376, 1.129, 15.118], [-0.029, 4.148, 17.686], [0.05, 9.27, 16.111], [8.05, 6.585, 13.67], [8.072, 1.451, 15.794], [10.434, 7.301, 14.648]]}, "run_times": ["melt and quench of 2 cells with the learned potential PET-MAD, 64 runs (162 atoms): 2,029 to 4,530 s each on 4 vCPUs (AMD EPYC, Intel Xeon).", "r²SCAN relaxation, 128 runs (162 atoms): 105 to 1,453 s each on 16 vCPUs (AMD EPYC, Intel Xeon).", "HSE06 single point, 4 runs (162 atoms): 361 to 460 s each on 16 vCPUs (AMD EPYC)."]}